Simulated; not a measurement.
{"formula": "MoO2Cl2", "space_group": "Pmm2", "property": "effective masses", "method": {"name": "r²SCAN+rVV10 without spin–orbit coupling or phonons, as the bare bands' conductivity masses, averaged over each edge's carriers at 300 K", "program": "The DFT code and BoltzTraP2 26.3.1"}, "notes": ["The layers lie in the ac plane.", "A carrier's mass is the harmonic mean over directions.", "The distance to the next band is the least at one k-point, among the states within 0.1 eV of the edge.", "Values are capped at 50 mₑ. A heavier mass is only rough, and the interpolation's noise can make it far too light.", "Coordinates of k are in the reciprocal axes of the conventional cell.", "The remaining notes are on the crystal's structure and ground state.", "The crystal lies 40 meV per atom above another structure of this formula, one built by analogy with a form of MoO₂Br₂, in space group Cc.", "The gap in r²SCAN+rVV10 is typically 20 to 30% too narrow, by our tests."], "caution": "Some of these results are doubtful; see the notes after them.", "structure": {"cell": {"a": 3.706, "b": 7.973, "c": 4.017}, "sites": [["Mo", "1a", 0, 0, 0], ["O", "1a", 0, 0, 0.4217], ["O", "1c", 0.5, 0, 0.9257], ["Cl", "2g", 0, 0.2841, 0.8987]], "relaxed_in": "r²SCAN+rVV10", "starting_structure": "a calculated one from the Alexandria database"}, "values": {"electron_mass_mₑ": 3.5, "electron_masses_by_direction_mₑ": {"along a": 1.6, "along b": 4.7, "along c": "over 50"}, "electron_mass_within_layers_mₑ": 3.1, "electron_density_of_states_mass_mₑ": 7.3, "effective_density_of_conduction_states_at_300_K_per_cm3": 5e+20, "conduction_bottom_at": "zone-boundary point k = (0, 0.5, 0)", "distance_to_the_next_conduction_band_eV": 0.73, "hole_mass_mₑ": 1.7, "hole_masses_by_direction_mₑ": {"along a": 0.76, "along b": 2.2, "along c": 20}, "hole_mass_within_layers_mₑ": 1.5, "hole_density_of_states_mass_mₑ": 5.6, "effective_density_of_valence_states_at_300_K_per_cm3": 3.3e+20, "valence_top_at": "near k = (0.22, 0, 0.5)", "distance_to_the_next_valence_band_eV": 0.18}, "ground_state": {"method": "r²SCAN+rVV10", "program": "dft", "energy_above_hull_meV_per_atom": 40, "magnetic_order": "none"}, "notes_on_the_results": {"notes": ["Electrons, whose edge lies at the zone-boundary point k = (0, 0.5, 0): 1.58 mₑ along a, 4.69 along b and 200 along c, with a harmonic mean of 3.53. Within the layers the mass runs from 1.58 mₑ along a to 200 along c, with a harmonic mean of 3.14, or 3.06 with the heavier counted as 50. Their density-of-states mass, with all bands and valleys, is 7.32 mₑ. At the edge's own wavevector, the next band lies 0.92 eV higher. Among the states within 0.1 eV of the edge, that vertical distance falls to about 0.73 eV.", "HSE06 puts the valence top at zone-boundary point k = (0, 0.5, 0.5), so the holes' masses may differ from these."], "on_the_method": {"known_error": "We have no test on bands as narrow as its electrons', whose masses depend strongly on the functional, and whose real carriers often hop as small polarons, while in our tests the holes' masses of nine semiconductors were 13% off HSE06's."}}, "run_times": {"this_property": ["r²SCAN+rVV10 single point with band energies, 4 runs (5 atoms, 72 k-points): from 6 s (bands at 1 k-point) to 14 s (bands at 260 k-points) on 4 vCPUs (Intel Xeon), summing to 44 s.", "r²SCAN+rVV10 single point with band energies, 3 runs (5 atoms, 72 k-points): from 4 s to 9 s (both of those: bands at 320 k-points) on 16 vCPUs, summing to 21 s.", "BoltzTraP2, band interpolation and Boltzmann transport (5 atoms, 4 bands, 679 irreducible k-points): 36 s on 4 vCPUs (AMD EPYC).", "Together these used 11 vCPU-minutes."]}}